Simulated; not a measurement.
{"formula": "V2Ru3", "space_group": "I4/mmm", "property": "Bader charges", "method": {"name": "r²SCAN, with Bader's analysis of the density", "program": "our DFT code", "known_error": "In our tests on over 100 crystals, our DFT code's and VASP's mean charges of an element differed by 0.01 e in the median, and by about 0.3 e at most, in perchlorates, where our DFT code's match a calculation with all the electrons."}, "notes": ["Sites are numbered by element in the order of the structure's list, and are given only where an element's atoms differ by 0.05 e or more.", "A Bader charge is not an oxidation state: in a salt it's usually smaller, and in an alloy it also counts how the atoms share the space.", "Our own script averages the atoms' charges, and gives any maximum of the density on a bond between two like atoms of a non-metal or metalloid to those atoms.", "Electrons between the atoms, as in an electride, count as an atom's unless the density has a maximum there."], "values": {"mean_charges_e": {"V": 1.18, "Ru": -0.79}, "charges_of_unlike_sites_e": {"Ru1": -0.95, "Ru2": -0.7}, "mean_basin_volumes_Å3": {"V": 8.8, "Ru": 16.7}}, "structure": {"cell": {"a": 2.982, "c": 15.264}, "sites": [["V", "4e", 0, 0, 0.3975], ["Ru", "2a", 0, 0, 0], ["Ru", "4e", 0, 0, 0.1862]], "relaxed_in": "r²SCAN", "starting_structure": "a calculated one from the Alexandria database"}, "ground_state": {"method": "r²SCAN", "program": "our DFT code", "energy_above_hull_meV_per_atom": 64, "magnetic_order": "none"}, "run_times": {"this_property": ["Our DFT code, r²SCAN single point with Bader charges (5 atoms, 1,600 k-points): 16 s on 4 vCPUs (AMD EPYC)."]}}